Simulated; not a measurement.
{"formula": "Ga0.633Ir0.367N", "space_group": "P6_3mc", "property": "random alloy", "of": {"alloy": "Ga1-xIrxN", "x": 0.367}, "method": {"name": "r²SCAN on a special quasirandom cell of 120 atoms, at 0 K and without the entropy of mixing; the gap is HSE06's without spin–orbit coupling, self-consistent on one k-point, plus what a dense mesh adds in the end members, and with degenerate band edges averaged", "program": "The DFT code (the second only in the runs whose times name it), and icet 4.0 for the arrangement", "known_error": "We have no test on such alloys, and in our tests on seven alloys with a gap and no moments, whose interaction parameters were between 0 and 0.25 eV, those lay 0.03 eV from measured or fitted values on average, usually above."}, "notes": ["The distances are means over each shared site's 4 nearest atoms.", "The formation energy is relative to α-Ga, fcc Ir and N₂ molecules.", "Our list of phases has no other structure of this formula, so none was compared."], "caution": "Some of these results are doubtful; see the notes after them.", "structure": {"cell": {"a": 3.184, "c": 5.306}, "sites": [[{"Ga": 0.633, "Ir": 0.367}, "2b", "1/3", "2/3", 0], ["N", "2b", "1/3", "2/3", 0.3704]], "relaxed_in": "r²SCAN", "starting_structure": "one between the relaxed GaN and IrN, both begun in the structure of GaN, which is a calculated one from the Materials Project"}, "values": {"band_gap_eV": null, "mixing_energy_meV_per_atom": 177.6, "interaction_parameter_eV_per_shared_site": 1.529, "formation_energy_eV_per_atom": 0.035, "density_g_per_cm3": 9.17, "volume_Å3_per_atom": 11.64, "volume_above_vegards_law_percent": 1.5, "mean_nearest_neighbour_distances_Å": {"Ga–N": 1.95, "Ir–N": 2.05}}, "ground_state": {"method": "r²SCAN", "program": "dft", "energy_above_hull_meV_per_atom": 452}, "notes_on_the_results": {"notes": ["Its gap in HSE06 has no value. A mere trace of spin changes the cell's semilocal gap from 0.12 to 0.07 eV on its relaxation's k-points, so its state is too unsettled to give one.", "IrN keeps this space group, but differs much from GaN in its atoms' places or its cell's shape, and the mixing energy and Vegard's law are taken from that form.", "By a learned potential, IrN would distort in this structure and gain 67 meV per atom. Its energy and volume leave that out, while the alloy's cell was free to distort, so the mixing energy may be too low, and the departure from Vegard's law may be the distortion's.", "Among measured and predicted phases the hull is of GaN (P6_3mc), solid N2 (Pa-3) and Ir, and lies 274 meV per atom below those end members.", "Neither end member was found to have moments. The cell was relaxed without spin. It was then started from 3 μB on each Ir, all parallel, with its atoms held and on its relaxation's k-points, and only a weak spin remained, with 0.10 μB in the cell, which changed the energy by under 0.01 meV per atom and is left out of the values. No other start was tried.", "The structure is the supercell's average, in GaN's symmetry, and the atoms lie up to 0.57 Å from its sites. A learned potential took the relaxation's first steps, and DFT finished it."]}, "run_times": {"this_property": ["r²SCAN single point, 14 runs: from 5 s (4 atoms, 864 k-points, light settings) to 63 s (8 atoms, 432 k-points, spin-polarised, light settings) on 4 vCPUs, summing to 5.8 min.", "r²SCAN relaxation, 5 runs (4 atoms): from 4 s (400 k-points, 3 steps) to 37 s (1,014 k-points, 6 steps) on 4 vCPUs, summing to 2.0 min.", "r²SCAN relaxation, 2 runs: 37 s (4 atoms, 5,290 k-points, 8 steps) and 4.9 min (120 atoms, 2×2×2 k-mesh, 4 steps) on 16 vCPUs (AMD EPYC).", "r²SCAN single point with band energies, 4 runs (4 atoms): from 2 s (30 k-points, bands at 6 k-points) to 21 s (1,176 k-points, bands at 356 k-points) on 4 vCPUs, summing to 41 s.", "r²SCAN single point with band energies (120 atoms, 1 k-point, bands at 1 k-point): 40 s on 16 vCPUs (AMD EPYC).", "The learned potential PET-MAD, first guess at the structure, which DFT may not use (4 atoms): 11 s on 4 vCPUs (AMD EPYC).", "The learned potential PET-MAD, relaxations of the shaken end members, with the choice of their supercell (120 atoms): 5.0 min on 4 vCPUs (AMD EPYC).", "HSE06 single point with band energies, 3 runs (4 atoms, bands at 6 k-points): from 12 s (245 k-points) to 19 s (400 k-points) on 16 vCPUs, summing to 49 s.", "icet and the learned potential PET-MAD, search for a special quasirandom structure, and its relaxation to start DFT from (120 atoms): 2.3 min on 4 vCPUs (AMD EPYC).", "r²SCAN relaxation, unconverged (120 atoms, 2×2×2 k-mesh, 15 steps): 32 min on 16 vCPUs (AMD EPYC).", "r²SCAN single point (120 atoms, 2×2×2 k-mesh, spin-polarised): 2.2 min on 16 vCPUs (Intel Xeon).", "r²SCAN single point (120 atoms, 2×2×2 k-mesh): 2.0 min on 4 vCPUs (Intel Xeon).", "r²SCAN+SOC single point with band energies (4 atoms, 30 k-points, bands at 6 k-points): 6 s on 4 vCPUs (AMD EPYC).", "r²SCAN+SOC single point with band energies (120 atoms, 1 k-point, bands at 1 k-point): 17 min on 16 vCPUs (AMD EPYC).", "HSE06 single point with unfolded bands (120 atoms, 1 k-point, bands at 1 k-point): 15 min on 16 vCPUs (AMD EPYC).", "Together these used 21 vCPU-hours.", "Its runs, timed or not, include those on its pure end members."]}}